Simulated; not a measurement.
{"formula": "Ta4CTe8", "space_group": "Pbam", "property": "electric field gradients and quadrupole couplings", "method": {"name": "r²SCAN+rVV10", "program": "dft", "known_error": "In our tests on 74 crystals, 83 quadrupole couplings of various elements lay typically 10% from the measured ones, and within 25% four times in five, though small ones can be far off."}, "notes": ["The gradients are for atoms at rest. Vzz is the tensor's principal value of largest size. A coupling is the size of eQVzz/h, for the isotope's tabulated quadrupole moment Q (Stone, IAEA, INDC(NDS)-0833, 2021). A site's number counts its element's sites in the structure's order.", "Spin–orbit coupling is left out, which can move the gradients at and beside Ta and Te. In our tests it moved some heavy elements' by next to nothing, and Bi's in Bi₂Se₃ by over half.", "At C, Te1, Te2, Te3 and Te4, a coarser mesh of k-points may change the gradient by up to a quarter, or by 0.04 × 10²¹ V/m² where it is small."], "values": {"sites": {"Ta1": {"Vzz_1e21_V_per_m2": -18.8, "asymmetry": 0.61, "Vzz_axis": "towards a neighbouring C", "isotope": "181Ta", "quadrupole_coupling_size_MHz": 1445, "highest_NQR_line_MHz": 297}, "Ta2": {"Vzz_1e21_V_per_m2": 9.67, "asymmetry": 0.73, "Vzz_axis": "along c", "isotope": "181Ta", "quadrupole_coupling_size_MHz": 742, "highest_NQR_line_MHz": 150}, "C": {"Vzz_1e21_V_per_m2": -1.19, "asymmetry": 0.01}, "Te1": {"Vzz_1e21_V_per_m2": 45.1, "asymmetry": 0.48}, "Te2": {"Vzz_1e21_V_per_m2": 54.4, "asymmetry": 0.23}, "Te3": {"Vzz_1e21_V_per_m2": -7.28, "asymmetry": 0.46}, "Te4": {"Vzz_1e21_V_per_m2": -10.2, "asymmetry": 0.03}}}, "structure": {"cell": {"a": 11.18, "b": 16.824, "c": 3.576}, "sites": [["Ta", "4g", 0.1574, 0.0723, 0], ["Ta", "4h", 0.0772, 0.9308, 0.5], ["C", "2a", 0, 0, 0], ["Te", "4g", 0.1216, 0.6721, 0], ["Te", "4g", 0.2081, 0.8285, 0], ["Te", "4h", 0.087, 0.189, 0.5], ["Te", "4h", 0.1904, 0.494, 0.5]], "relaxed_in": "r²SCAN+rVV10", "starting_structure": "a guess, made by putting other elements into another crystal's structure, and relaxing or resizing it with learned potentials"}, "ground_state": {"method": "r²SCAN+rVV10", "program": "dft", "energy_above_hull_meV_per_atom": 0, "magnetic_order": "none"}, "notes_on_the_results": {"notes": ["By Löwdin's projections, Ta1's d orbitals hold 4.09 electrons, and dxy + dx²−y² − (dxz + dyz)/2 − dz² is −0.14, with z along the axis of Vzz; Ta2's d orbitals hold 4.04 electrons, and dxy + dx²−y² − (dxz + dyz)/2 − dz² is +0.20, with z along the axis of Vzz. These counts move charge from anions to cations, so they compare only between sites with like neighbours, and to about 0.03 electron. A positive imbalance makes Vzz more positive, but uneven p orbitals, which aren't counted, often outweigh it."]}, "run_times": {"this_property": ["r²SCAN+rVV10 single point with electric field gradients, 2 runs (26 atoms): 40 s (84 k-points) and 86 s (168 k-points) on 16 vCPUs (Intel Xeon).", "r²SCAN+rVV10 single point (26 atoms, 168 k-points): 79 s on 16 vCPUs (Intel Xeon).", "Together these used 55 vCPU-minutes."]}}